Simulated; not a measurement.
{"formula": "Sr3Sc2HfAs6", "space_group": "C2/m", "property": "plasma frequency and Fermi velocity", "method": {"name": "r²SCAN+rVV10", "program": "The DFT code and BoltzTraP2 26.3.1", "known_error": "In our tests on 28 metals, its plasma frequencies missed the measured ones by 13% in the median and were mostly too high, most of all in the magnets Fe and FeSn, at 1.7 and 2.6 times the measured."}, "notes": ["BoltzTraP2 interpolated the bands from 553 irreducible k-points. The sums over the Fermi surface are at 300 K, without spin–orbit coupling. The plasma frequency is Drude's, unscreened. All electrons are taken to have one mean free path λ, which isn't calculated. Correlations that make electrons heavier are left out."], "values": {"plasma_frequency_eV": 3.18, "rms_fermi_velocity_1e5_m_per_s": 4.96, "resistivity_times_mean_free_path_1e-16_ohm_m2": 25.7, "lowest_plasma_frequency_eV": 2.48, "highest_plasma_frequency_eV": 3.49, "resistivity_times_mean_free_path_along_best_axis_1e-16_ohm_m2": 21.5, "resistivity_times_mean_free_path_along_worst_axis_1e-16_ohm_m2": 40.4}, "structure": {"cell": {"a": 7.01, "b": 12.158, "c": 7.375, "beta": 108.54}, "sites": [["Sr", "2a", 0, 0, 0], ["Sr", "4g", 0, 0.332, 0], ["Sc", "4h", 0, 0.1664, 0.5], ["Hf", "2d", 0, 0.5, 0.5], ["As", "4i", 0.241, 0, 0.7097], ["As", "8j", 0.2341, 0.3355, 0.7091]], "relaxed_in": "r²SCAN+rVV10", "starting_structure": "a calculated one from the Alexandria database"}, "ground_state": {"method": "r²SCAN+rVV10", "program": "dft", "energy_above_hull_meV_per_atom": 84, "magnetic_order": "none"}, "notes_on_the_results": {"notes": ["The plasma frequency is 3.49 eV along a, 3.47 along b and 2.48 normal to the ab plane, with a root mean square of 3.18. On their own k-mesh, these sums have 0.39 states per eV and atom at the Fermi level.", "The resistivity times λ is 21.5 × 10⁻¹⁶ Ω m² along a, 22.0 along b and 40.4 normal to the ab plane, with a harmonic mean of 25.7."]}, "run_times": {"this_property": ["r²SCAN+rVV10 single point with band energies, 5 runs (12 atoms, 180 k-points): from 23 s (bands at 320 k-points) to 40 s (bands at 227 k-points) on 16 vCPUs, summing to 2.6 min.", "BoltzTraP2, band interpolation and Boltzmann transport, 3 runs (12 atoms, 6 bands): from 4 s (88 irreducible k-points) to 6 s (553 irreducible k-points) on 4 vCPUs (AMD EPYC), summing to 14 s.", "Together these used 43 vCPU-minutes."]}}